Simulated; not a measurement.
{"formula": "Rb6AuI3Br2", "space_group": "C2/m", "property": "Bader charges", "method": {"name": "r²SCAN+rVV10, with Bader's analysis of the density", "program": "our DFT code", "known_error": "In our tests on over 100 crystals, our DFT code's and VASP's mean charges of an element differed by 0.01 e in the median, and by about 0.3 e at most, in perchlorates, where our DFT code's match a calculation with all the electrons."}, "notes": ["A Bader charge is not an oxidation state: in a salt it's usually smaller, and in an alloy it also counts how the atoms share the space.", "Our own script averages the atoms' charges, and gives any maximum of the density on a bond between two like atoms of a non-metal or metalloid to those atoms.", "The values leave out spin–orbit coupling.", "The remaining notes are on the crystal's structure and ground state.", "In our tests on compounds of Rh, Ir, Pd, Pt or Au with oxygen or a halogen, the gap in r²SCAN+rVV10 was typically 30 to 50% narrower than HSE06's, which may itself be too wide.", "With spin–orbit coupling a gap in r²SCAN+rVV10 is usually too narrow, so it needn't be nearer the real one than the gap without."], "values": {"mean_charges_e": {"Rb": 0.82, "Au": -0.8, "I": -0.81, "Br": -0.84}, "mean_basin_volumes_Å3": {"Rb": 30.2, "Au": 54.1, "I": 62.8, "Br": 50.1}}, "structure": {"cell": {"a": 21.8, "b": 5, "c": 10.011, "beta": 103.18}, "sites": [["Rb", "4i", 0.1635, 0, 0.0947], ["Rb", "4i", 0.1706, 0, 0.5742], ["Rb", "4i", 0.4955, 0, 0.758], ["Au", "2a", 0, 0, 0], ["I", "2c", 0, 0, 0.5], ["I", "4i", 0.334, 0, 0.1659], ["Br", "4i", 0.333, 0, 0.6656]], "relaxed_in": "r²SCAN+rVV10", "starting_structure": "a calculated one from the Alexandria database"}, "ground_state": {"method": "r²SCAN+rVV10", "program": "our DFT code", "energy_above_hull_meV_per_atom": 25, "magnetic_order": "none"}, "run_times": {"this_property": ["Our DFT code, r²SCAN+rVV10 single point with Bader charges (12 atoms, 80 k-points): 8 s on 16 vCPUs (AMD EPYC)."]}}